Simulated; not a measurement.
{"formula": "W3MoS8", "space_group": "P-6m2", "property": "effective masses", "method": {"name": "r²SCAN+rVV10 without spin–orbit coupling or phonons, as the bare bands' conductivity masses, averaged over each edge's carriers at 300 K", "program": "The DFT code and BoltzTraP2 26.3.1", "known_error": "In our tests against HSE06 with spin–orbit coupling, r²SCAN's mean masses were 8% off for the electrons of 12 semiconductors and 13% off for the holes of nine, which were mostly too light."}, "notes": ["A carrier's mass is the harmonic mean over directions.", "The distance to the next band is the least at one k-point, among the states within 0.1 eV of the edge.", "A density-of-states mass gives the effective density of states at 300 K, and can lie under the conductivity mass where a band isn't parabolic.", "Spin–orbit coupling on its heavy atoms can change the masses markedly."], "caution": "The crystal's structure or ground state is in some doubt; see the notes after the results.", "values": {"electron_mass_mₑ": 0.72, "electron_masses_by_direction_mₑ": {"in the ab plane": 0.48, "along c": 29}, "electron_density_of_states_mass_mₑ": 1.4, "effective_density_of_conduction_states_at_300_K_per_cm3": 4.1e+19, "conduction_bottom_at": "K", "distance_to_the_next_conduction_band_eV": 0.36, "hole_mass_mₑ": 0.82, "hole_masses_by_direction_mₑ": {"in the ab plane": 0.65, "along c": 1.7}, "hole_density_of_states_mass_mₑ": 0.73, "effective_density_of_valence_states_at_300_K_per_cm3": 1.6e+19, "valence_top_at": "Γ", "distance_to_the_next_valence_band_eV": 0.08}, "structure": {"cell": {"a": 3.171, "c": 24.954}, "sites": [["W", "1a", 0, 0, 0], ["W", "2h", "1/3", "2/3", 0.2503], ["Mo", "1b", 0, 0, 0.5], ["S", "2g", 0, 0, 0.1877], ["S", "2g", 0, 0, 0.3129], ["S", "2h", "1/3", "2/3", 0.0626], ["S", "2h", "1/3", "2/3", 0.4376]], "relaxed_in": "r²SCAN+rVV10", "starting_structure": "an ordered model of a disordered alloy, made by putting other elements into a structure from the Materials Project or the Crystallography Open Database and relaxing it with the learned potential PET-OMat"}, "ground_state": {"method": "r²SCAN+rVV10", "program": "dft", "energy_above_hull_meV_per_atom": 0, "magnetic_order": "none"}, "notes_on_the_results": {"notes": ["The remaining notes are on the crystal's structure and ground state.", "At its size, the gap in r²SCAN+rVV10 is typically 20 to 40% too narrow, by our tests, and can be under half the real one."]}, "run_times": {"this_property": ["r²SCAN+rVV10 single point with band energies, 5 runs (12 atoms, 200 k-points): from 8 s (bands at 42 k-points) to 18 s (bands at 320 k-points) on 16 vCPUs (AMD EPYC), summing to 68 s.", "r²SCAN+rVV10 single point with band energies, 2 runs (12 atoms, 200 k-points): 7 s (bands at 1 k-point) and 11 s (bands at 5 k-points) on 4 vCPUs (AMD EPYC).", "BoltzTraP2, band interpolation and Boltzmann transport (12 atoms, 7 bands, 195 irreducible k-points): 30 s on 4 vCPUs (AMD EPYC).", "Together these used 21 vCPU-minutes."]}}